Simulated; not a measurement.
{"formula": "MgF2", "space_group": "P4_2/mnm", "property": "the electronic and static permittivities, Born charges and optical vibrations at Γ", "method": {"name": "the dielectric response, starting from the crystal as relaxed in revPBE", "program": "our DFT code", "run_in": "revPBE", "as_run": ["Our DFT code calculated the response to a field and the vibrations at Γ by perturbation theory in revPBE, for the relaxed crystal."], "by_quantity": ["birefringence: revPBE, of the electrons alone, at long wavelengths; in size", "refractive index: revPBE, of the electrons alone, at long wavelengths"], "in_general": "Perturbation theory gives the electronic permittivity and, except in most magnets, the Born charges. Where it can't take the ground state's functional, another stands in. Harmonic vibrations give the ions' part. Against measurements, r²SCAN's electronic permittivity was typically 5% off (HSE06's 2%), at worst 31% high or 66% low, and the top frequency 3%. Across 120 crystals, r²SCAN's static permittivity was typically 4% off below 20, and 21% above. Our DFT code gives the electrons' response and force constants. A repeat uses VASP. Our own scripts take slopes where runs give only forces or Berry phases, impose symmetry and sum rules, find the modes, and apply Gonze and Lee's formulas."}, "notes": ["Our DFT code calculated the response to a field and the vibrations at Γ by perturbation theory in revPBE, for the relaxed crystal."], "values": {"electronic_permittivity": 1.98, "static_permittivity": 5.9, "refractive_index": 1.408, "birefringence": 0.013, "lowest_optical_vibration_at_Γ_in_cm⁻¹": 99, "highest_vibration_at_Γ_without_the_longitudinal_shift_in_cm⁻¹": 471, "highest_vibration_at_Γ_with_the_longitudinal_shift_in_cm⁻¹": 575}, "structure": {"cell": {"a": 4.763, "c": 3.126}, "sites": [["Mg", "2a", 0, 0, 0], ["F", "4f", 0.3041, 0.3041, 0]], "relaxed_in": "revPBE", "starting_structure": "a measured one from the Crystallography Open Database"}, "notes_on_the_results": {"notes": ["Electronic permittivity ε∞, with the ions held: 1.97 in the plane of a and b and 2.01 along c, with a mean of 1.98. Well below the gap and above the vibrations, the mean gives a refractive index of 1.408, and the birefringence is 0.013, with the higher index for a field along c.", "Born charges in e, as means over directions: Mg +2.04, F −1.02 (principal values −1.23, −1.05 and −0.78).", "Static permittivity, with the ions free and the cell held: 6.16 in the plane of a and b and 5.35 along c, with a mean of 5.89. Of the 3.91 that the ions add to the mean, 1.59 comes from the vibration at 237 cm⁻¹ (kinetic energy 68% F and 32% Mg), 1.11 from that at 352 cm⁻¹ (61% Mg and 39% F) and 0.77 from that at 353 cm⁻¹ (73% Mg and 27% F). The polar vibrations' mean frequency, weighted by what each adds and taken over inverse squares, is 291 cm⁻¹.", "Optical vibrations at Γ, without the longitudinal shift, in cm⁻¹: 99, 198, 237* (×2), 260 (×2), 289, 352*, 353* (×2), 356, 373, 406* (×2), 471. Those marked * are infrared-active. The lowest one's kinetic energy is 100% F, and the highest one's 100% F. With the field that a long polar wave brings, the highest frequency in any direction is 575 cm⁻¹, and that vibration's kinetic energy is 61% Mg and 39% F."]}, "run_times": {"this_calculation": ["Our DFT code, revPBE DFPT Γ-point phonons, permittivity and Born charges with their ground state (6 atoms, 128 k-points): 15 s on 4 vCPUs (Intel Xeon)."]}}